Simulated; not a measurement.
{"formula": "Ba6RhN2I3", "space_group": "C2/m", "property": "orbital make-up of the electronic states", "method": {"name": "r²SCAN+rVV10, with Löwdin's projections of the states", "program": "our DFT code", "known_error": "In our tests on 61 crystals, our DFT code and VASP agreed within 0.05 eV on a centre and 1 point on a share nine times in ten, but another choice of orbitals often changes a share by 10 to 60% of itself, and typically moves a centre by 0.1 eV, or by 0.3 for an early metal's d and 0.7 for a metal's p."}, "notes": ["Our DFT code projects the states on free atoms' orbitals, made orthogonal by Löwdin's method, and our own script averages over energy, so counts and shares are approximate.", "A shell's centre is the mean energy of the middle 80% of its filled states, over all its element's atoms, and its marks are the means around their 10% and 90% points. Its count includes its share of the bonds, so a formally empty shell has one too.", "What a shell has below the lowest energy that is counted, as in the 2s bands of N, O and F, is left out, so its count can be short.", "Energies are from the valence-band top, and states are counted down to −12 eV, or −17 for Ba 5p. A shell may have gaps between its marks, so its centre is a mean and needn't be a level. Weight in a distant band can pull a mark far out, and the centre too.", "The shares of the highest filled and the lowest empty state are means over any states that are degenerate with them. Those within 0.3 eV can differ, since a flatter band nearby can outweigh that state.", "The empty d shell of Ba is projected on for the shares, and not for the counts.", "The d shell of Ba is wide enough to take in part of the neighbours' states, so its weight in the filled states can be too high.", "These states are calculated without spin–orbit coupling, which would split Ba 5p and I 5p.", "The remaining notes are on the crystal's structure and ground state.", "In our tests on compounds of Rh, Ir, Pd, Pt or Au with oxygen or a halogen, the gap in r²SCAN+rVV10 was typically 30 to 50% narrower than HSE06's, which may itself be too wide."], "caution": "Some of these results are doubtful; see the notes after them.", "structure": {"cell": {"a": 7.427, "b": 12.868, "c": 8.626, "beta": 106.7}, "sites": [["Ba", "4i", 0.296, 0, 0.8233], ["Ba", "8j", 0.237, 0.1778, 0.1786], ["Rh", "2a", 0, 0, 0], ["N", "4g", 0, 0.3329, 0], ["I", "2d", 0, 0.5, 0.5], ["I", "4h", 0, 0.162, 0.5]], "relaxed_in": "r²SCAN+rVV10", "starting_structure": "a calculated one from the Alexandria database"}, "values": {"filled_shells": {"Ba 5p": {"electrons_per_atom": 6.0, "centre_eV": -12.63, "lower_mark_eV": -13.5, "upper_mark_eV": -11.9}, "Rh 4d": {"electrons_per_atom": 9.1, "centre_eV": -0.72, "lower_mark_eV": -1.0, "upper_mark_eV": -0.5}, "N 2p": {"electrons_per_atom": 4.7, "centre_eV": -0.42, "lower_mark_eV": -0.8, "upper_mark_eV": -0.1}, "I 5p": {"electrons_per_atom": 5.7, "centre_eV": -3.22, "lower_mark_eV": -3.9, "upper_mark_eV": -2.3}}, "shares_within_0.3_eV_of_the_valence_band_top_percent": {"N 2p": 50, "Ba 5d": 24, "Rh 4d": 3, "I 5p": 3, "the rest": 21}, "shares_within_0.3_eV_of_the_conduction_band_bottom_percent": {"Ba 5d": 74, "N 2p": 9, "Rh 4d": 1, "I 5p": 1, "the rest": 15}, "shares_of_the_highest_filled_state_percent": {"Ba 5d": 36, "I 5p": 7, "N 2p": 6, "the rest": 51}, "shares_of_the_lowest_empty_state_percent": {"Ba 5d": 70, "N 2p": 18, "I 5p": 1, "the rest": 11}}, "ground_state": {"method": "r²SCAN+rVV10", "program": "our DFT code", "energy_above_hull_meV_per_atom": 0, "magnetic_order": "none"}, "notes_on_the_results": {"notes": ["The highest energy at which Ba 5p holds most of the states is −11.91 eV, and the next band begins 1.25 eV above that.", "The rest of the states lies in shells that aren't named, such as most elements' outer s, or in no orbital, as between the atoms. At the highest filled state it is so large that the named shells are a poor description. Most metals' empty p shells aren't projected on, so their neighbours' counts and shares take in part of that weight."]}, "run_times": {"this_property": ["Our DFT code, r²SCAN+rVV10 single point with density of states, 2 runs (12 atoms, 48 k-points, 567-point k-mesh for the density of states): 58 to 61 s each on 16 vCPUs (Intel Xeon).", "Of these, the runs added for the analysis of the shells (methods run: r²SCAN+rVV10) used 16 vCPU-minutes.", "Of these, the runs added for the analysis of the band edges (methods run: r²SCAN+rVV10) used 15 vCPU-minutes.", "A calculation may also rest on runs that weren't added for it."]}}